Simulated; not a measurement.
{"material": "R-3c Zr₃O(0001) on Fm-3m ErAs(100)", "family": "joints between two conductors", "design": {"substrate": "ErAs", "film": "Zr3O", "fit": 1}, "method": "One abrupt interface between two stoichiometric slabs in vacuum, at 0 K, with the film strained to the substrate. Indices are on the axes of each space group's standard setting. Each crystal was relaxed beforehand in r²SCAN+rVV10 in VASP. The learned potential PET-MAD ranked its faces and endings, and with D3 chose the arrangement, and but for magnetic metals and some other magnets set the film's thinning and inner displacements and each slab's far face, which DFT holds as they are. r²SCAN+rVV10 in our DFT code (PAW, 480 eV, dipole correction) relaxed up to 6 Å on each side of the interface, and the same atoms of each slab alone, for up to three pairs of endings. The values are those of the pair with the highest work of separation less the cost of its two cuts, which is the potential's less what the bare slabs gain in DFT.", "check_against_measurements": {"summary": "The works were compared with published values for 30 pairs. The 6 pairs of solid elements, whose values rest on estimated surface energies, were 0.27 J/m² off (root mean square), but the 24 of a metal on a carbide, nitride or boride, mostly measured as liquid drops and then raised by 28% (the median by which the solid metals' calculated surface energies exceed their liquids' measured surface tensions), were 1.3 J/m² too high on average, and their differences hardly beat predicting none (1.15 against 1.26 J/m²). The work functions of 41 faces, nearly all of elements, were 0.31 eV off, and 0.11 eV too low on average. Works between other compounds, and the distance, are unchecked. About a fifth of the library was added after this comparison: most of its magnets, ordered alloys and semimetals, every crystal of over 24 atoms, and those with Pr, Nd or a noble gas.", "properties": {"work of separation": {"bar": "missed, with an error in a change of 1.18 J/m², against a bar of 0.45 and 1.44 for predicting no change", "least_change_taken_as_resolved": "1.45 J/m²"}, "contact potential": {"bar": "missed, with an error in a change of 0.41 eV, against a bar of 0.30 and 0.82 for predicting no change", "least_change_taken_as_resolved": "0.45 eV"}}}, "known_limit": "Where our DFT code holds a lanthanide's 4f shell in the core, it uses pslibrary's PAW files with an added f projector. That projector was set by agreement with VASP, so a repeat in VASP isn't wholly independent.", "warnings": ["The 4f electrons of Er are held in the core, as for a trivalent atom, by pslibrary's PAW files with an added f projector that was set by agreement with VASP.", "Nothing tests how far the two crystals would react in time, or whether this interface could be grown. Other faces, endings or oxygen contents can give very different values."], "caution": "Some of these results are doubtful; see the notes after them.", "substrate": {"formula": "ErAs", "space_group": "Fm-3m", "lattice_lengths_A": [5.739, 5.739, 5.739], "face": "(100)", "cells_in_the_ending": 1, "outer_planes_before_relaxing": "ErAs, ErAs at 2.9 Å", "on_the_relaxed_bare_face": "each element's outermost atom lies at a depth of 0.0 Å for As and 0.2 Å for Er", "bare_work_function_eV": 4.08}, "film": {"formula": "Zr3O", "space_group": "R-3c", "lattice_lengths_A": [5.644, 5.644, 15.541], "face": "(0001)", "cells_in_the_ending": 1, "outer_planes_before_relaxing": "Zr₃, O at 1.3 Å, Zr₃ at 2.6 Å", "on_the_relaxed_bare_face": "each element's outermost atom lies at a depth of 0.0 Å for Zr and 1.3 Å for O", "note": "The lattice lengths are the unstrained crystal's, and the bare levels the strained film's.", "bare_work_function_eV": 4.39}, "fit": "3 cells of Zr₃O(0001) on 5 of ErAs(100), with [1-210] along [001], in 82.3 Å² and 110 atoms; the film is strained by +1.7% and −2.2% in the plane and +0.3% along its normal", "values": {"work_of_separation_J_per_m2": 2.58, "shortest_distance_across_A": 2.8, "contact_potential_eV": 0.31}, "standard_errors": {}, "definitions": {"work_of_separation_J_per_m2": "The energy to part the interface into two relaxed slabs, with the film still strained.", "shortest_distance_across_A": "The shortest distance between an atom of the substrate and one of the film.", "contact_potential_eV": "The film's work function less the substrate's, on the bare faces that join."}, "search": ["the learned potential PET-MAD, with D3's dispersion, relaxed 32 placings of 2 pairs of endings, and has a work of separation of 2.51 J/m² for this one", "ErAs ends, before relaxing and in one cell of its face, in ErAs, ErAs at 2.9 Å", "Zr₃O ends, before relaxing and in one cell of its face, in Zr₃, O at 1.3 Å, Zr₃ at 2.6 Å", "the potential has no spin, and was given Y in place of Er"], "other_endings": ["in the same DFT with Zr₃O ending in O, Zr₃ at 1.3 Å, O at 2.6 Å, which ranks 0.57 J/m² behind: contact potential −0.09 eV and work of separation 2.02 J/m², with a bare work function of 3.99 eV for Zr₃O and O–Er nearest across (its joined cell's furthest atom, of O, moved 2.13 Å; less sure, for a rearranged joined cell)"], "bonding": "shortest distance across 2.80 Å (Zr–As, the film's atom first); contacts within 1.17 times their covalent radii and 0.7 Å of both atoms' shortest: Zr–As 15.8 per nm² at 2.80–3.23 Å, Zr–Er 15.8 per nm² at 3.22–3.61 Å", "structure": {"cell_A": [[4.058, 4.058, 0.0], [-12.173, 8.116, 0.0], [0.0, 0.0, 40.32]], "symbols": "Er As Er As Er As Er As Er As Er As Er As Er As Er As Er As Er As Er As Er As Er As Er As Er As Er As Er As Er As Er As Er As Er As Er As Er As Er As O Zr Zr Zr O Zr Zr Zr O Zr Zr Zr O Zr Zr Zr O Zr Zr Zr O Zr Zr Zr O Zr Zr Zr O Zr Zr Zr O Zr Zr Zr O Zr Zr Zr O Zr Zr Zr O Zr Zr Zr O Zr Zr Zr O Zr Zr Zr O Zr Zr Zr", "substrate_atoms": 50, "positions_from_the_learned_potential_A": [[-8.12, 8.12, 7.51], [-6.09, 10.15, 7.36], [-6.09, 10.15, 10.31], [-8.12, 8.12, 10.35], [-8.12, 8.12, 13.24], [-6.09, 10.14, 13.24], [-6.08, 10.15, 16.14], [-8.11, 8.12, 16.12], [-8.14, 8.08, 18.9], [-6.15, 10.09, 19.39], [-4.06, 4.06, 7.51], [-2.03, 6.09, 7.36], [-2.03, 6.09, 10.31], [-4.06, 4.06, 10.35], [-4.06, 4.06, 13.24], [-2.03, 6.09, 13.24], [-2.03, 6.07, 16.15], [-4.07, 4.05, 16.11], [-4.09, 4.03, 18.88], [-2.06, 5.99, 19.34], [-4.06, 8.12, 7.51], [-6.09, 6.09, 7.36], [-6.09, 6.09, 10.31], [-4.06, 8.12, 10.35], [-4.06, 8.12, 13.24], [-6.09, 6.09, 13.24], [-6.07, 6.09, 16.13], [-4.05, 8.12, 16.12], [-3.99, 8.16, 18.9], [-5.96, 6.16, 19.4], [-0.0, 0.0, 7.51], [2.03, 2.03, 7.36], [2.03, 2.03, 10.31], [4.05, 4.06, 10.35], [0.0, 0.0, 13.24], [2.03, 2.03, 13.24], [-10.14, 10.15, 16.13], [-12.17, 8.12, 16.11], [-12.13, 8.16, 18.89], [2.1, 2.14, 19.38], [-0.0, 4.06, 7.51], [-2.03, 2.03, 7.36], [-2.03, 2.03, 10.31], [-0.0, 4.06, 10.35], [0.0, 4.06, 13.24], [-2.03, 2.03, 13.24], [-2.04, 2.02, 16.14], [-0.0, 4.05, 16.11], [-0.03, 4.01, 18.89], [-2.11, 1.99, 19.38], [-0.02, 4.86, 32.96], [-1.32, 3.57, 31.99], [-0.51, 6.6, 31.93], [1.73, 4.45, 31.91], [-0.93, 1.74, 30.67], [3.54, 4.02, 29.39], [-2.68, 2.26, 29.42], [0.42, 3.06, 29.44], [-3.2, 4.01, 28.13], [-0.48, 6.7, 26.85], [1.7, 4.4, 26.83], [-1.42, 3.59, 26.81], [-0.07, 4.92, 25.54], [0.31, 3.15, 24.19], [-1.84, 5.46, 24.25], [-2.75, 2.16, 24.27], [-1.0, 1.77, 22.93], [1.8, 4.34, 21.67], [-1.69, 3.57, 21.68], [0.8, 1.34, 21.71], [-10.84, 7.57, 32.96], [-8.09, 10.33, 31.99], [0.84, 1.19, 31.93], [-9.09, 7.16, 31.91], [-7.7, 8.51, 30.67], [-7.28, 6.72, 29.39], [-9.44, 9.03, 29.42], [-6.34, 9.83, 29.44], [2.21, 2.66, 28.13], [0.87, 1.29, 26.85], [-9.13, 7.11, 26.83], [-8.18, 10.35, 26.81], [-10.86, 7.64, 25.54], [-6.4, 9.9, 24.22], [3.61, 4.09, 24.27], [-9.52, 9.02, 24.27], [-7.74, 8.56, 23.0], [-9.17, 7.16, 21.81], [-8.2, 10.23, 21.58], [-6.03, 8.08, 21.58], [-5.43, 6.22, 32.96], [-6.73, 4.92, 31.99], [-5.92, 7.95, 31.93], [-3.68, 5.8, 31.91], [-2.28, 7.15, 30.67], [-1.87, 5.37, 29.39], [-4.03, 7.67, 29.42], [-4.99, 4.42, 29.44], [-4.56, 9.42, 28.13], [-5.89, 8.06, 26.85], [-3.71, 5.76, 26.83], [-6.83, 4.94, 26.81], [-5.46, 6.26, 25.53], [-5.02, 4.48, 24.18], [-7.19, 6.81, 24.25], [-4.1, 7.62, 24.29], [-2.33, 7.2, 22.93], [-3.77, 5.94, 21.64], [-6.86, 4.95, 21.74], [-0.54, 6.49, 21.66]], "relaxed_positions_A": [[-8.12, 8.12, 7.51], [-6.09, 10.15, 7.36], [-6.09, 10.15, 10.31], [-8.12, 8.12, 10.35], [-8.12, 8.12, 13.24], [-6.09, 10.14, 13.24], [-6.08, 10.15, 16.08], [-8.11, 8.12, 16.09], [-8.14, 8.09, 18.82], [-6.14, 10.1, 19.33], [-4.06, 4.06, 7.51], [-2.03, 6.09, 7.36], [-2.03, 6.09, 10.31], [-4.06, 4.06, 10.35], [-4.06, 4.06, 13.24], [-2.03, 6.09, 13.24], [-2.03, 6.08, 16.09], [-4.06, 4.06, 16.07], [-4.08, 4.03, 18.8], [-2.05, 6.02, 19.24], [-4.06, 8.12, 7.51], [-6.09, 6.09, 7.36], [-6.09, 6.09, 10.31], [-4.06, 8.12, 10.35], [-4.06, 8.12, 13.24], [-6.09, 6.09, 13.24], [-6.08, 6.09, 16.08], [-4.06, 8.12, 16.08], [-4.0, 8.14, 18.81], [-5.98, 6.14, 19.28], [-0.0, 0.0, 7.51], [2.03, 2.03, 7.36], [2.03, 2.03, 10.31], [4.05, 4.06, 10.35], [0.0, 0.0, 13.24], [2.03, 2.03, 13.24], [-10.14, 10.15, 16.08], [-12.17, 8.11, 16.08], [-12.14, 8.18, 18.81], [2.08, 2.15, 19.27], [-0.0, 4.06, 7.51], [-2.03, 2.03, 7.36], [-2.03, 2.03, 10.31], [-0.0, 4.06, 10.35], [0.0, 4.06, 13.24], [-2.03, 2.03, 13.24], [-2.03, 2.03, 16.09], [0.0, 4.06, 16.07], [-0.02, 4.04, 18.79], [-2.08, 2.02, 19.21], [-0.03, 4.85, 32.9], [-1.33, 3.55, 31.93], [-0.52, 6.58, 31.88], [1.72, 4.43, 31.86], [-0.94, 1.73, 30.62], [3.53, 4.0, 29.34], [-2.69, 2.25, 29.37], [0.41, 3.05, 29.39], [-3.21, 4.0, 28.08], [-0.49, 6.69, 26.8], [1.69, 4.39, 26.78], [-1.43, 3.57, 26.76], [-0.08, 4.9, 25.47], [0.31, 3.14, 24.12], [-1.86, 5.43, 24.2], [-2.76, 2.14, 24.21], [-0.99, 1.76, 22.87], [1.8, 4.37, 21.59], [-1.65, 3.53, 21.61], [0.84, 1.35, 21.65], [-10.85, 7.55, 32.9], [-8.1, 10.32, 31.93], [0.83, 1.17, 31.88], [-9.1, 7.14, 31.86], [-7.71, 8.49, 30.62], [-7.29, 6.7, 29.34], [-9.45, 9.01, 29.37], [-6.35, 9.81, 29.39], [2.2, 2.64, 28.08], [0.86, 1.28, 26.8], [-9.14, 7.09, 26.78], [-8.19, 10.33, 26.76], [-10.87, 7.62, 25.47], [-6.4, 9.89, 24.17], [3.61, 4.07, 24.18], [-9.52, 8.99, 24.23], [-7.73, 8.55, 22.95], [-9.14, 7.16, 21.75], [-8.21, 10.23, 21.53], [-6.04, 8.07, 21.52], [-5.44, 6.2, 32.9], [-6.74, 4.91, 31.93], [-5.93, 7.93, 31.88], [-3.69, 5.79, 31.86], [-2.29, 7.14, 30.62], [-1.88, 5.35, 29.34], [-4.04, 7.66, 29.37], [-5.0, 4.4, 29.39], [-4.57, 9.41, 28.08], [-5.9, 8.04, 26.8], [-3.72, 5.74, 26.78], [-6.84, 4.92, 26.76], [-5.48, 6.24, 25.48], [-5.04, 4.46, 24.14], [-7.2, 6.79, 24.19], [-4.12, 7.59, 24.23], [-2.37, 7.18, 22.88], [-3.78, 5.89, 21.59], [-6.84, 4.94, 21.67], [-0.56, 6.53, 21.64]], "largest_force_eV_per_A": 0.021}, "notes_on_the_results": {"warnings": ["ErAs has few states at its Fermi level, which its faces, strain or doping can therefore move, and it's calculated without spin–orbit coupling."]}, "run_times": ["structure search with the learned potential PET-MAD and D3 (110 atoms): 133 s on 16 vCPUs (AMD EPYC).", "r²SCAN+rVV10 relaxation of a slab in our DFT code, 5 runs (50 to 110 atoms): 56 to 679 s each on 16 vCPUs (AMD EPYC, Intel Xeon).", "r²SCAN+rVV10 single point of a slab in our DFT code, 2 runs (110 atoms): 304 to 364 s each on 60 vCPUs (Intel Xeon).", "r²SCAN+rVV10 single point of a slab in our DFT code, 3 runs (50 to 60 atoms): 104 to 198 s each on 16 vCPUs (Intel Xeon)."]}